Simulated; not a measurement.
{"formula": "Tl6SnBr8", "space_group": "R-3", "property": "relaxed structure and formation energy", "method": {"name": "r²SCAN+rVV10", "program": "our DFT code"}, "notes": ["A learned potential took the relaxation's first steps, and DFT finished it. No distortion of lower symmetry was looked for, except any that an order of spins or orbitals brings, so the crystal may be unstable against one.", "The values with spin–orbit coupling rest on a further run, with no atom moved. All the others leave it out. In our tests on six compounds, our DFT code and VASP differed by 0.01 eV per atom on average in the coupling's effect on the formation energy.", "The hull is built from a list of measured and predicted phases of these elements, in the same method. Most of those were relaxed by a learned potential and then loosely by DFT, which in a few left the potential's cell as it was.", "Without spin–orbit coupling, which lowers free atoms of Tl, Pb, Bi and Po, the cohesive energy is too high.", "A label such as Br1 counts that element's sites, in the structure's order.", "The formation energy is relative to hcp Tl, grey Sn and solid Br₂.", "Our list of phases has no other structure of this formula, so none was compared.", "Without spin–orbit coupling, the gap in r²SCAN+rVV10 of a halide of Tl or Pb is typically about 10% too narrow.", "With spin–orbit coupling a gap in r²SCAN+rVV10 is usually too narrow, so it needn't be nearer the real one than the gap without."], "structure": {"cell": {"a": 9.709, "c": 19.192}, "sites": [["Tl", "18f", 0.0134, 0.4008, 0.9221], ["Sn", "3a", 0, 0, 0], ["Br", "6c", 0, 0, 0.3331], ["Br", "18f", 0.0037, 0.2528, 0.0873]], "relaxed_in": "r²SCAN+rVV10", "before_relaxation": {"source": "a calculated one from the Alexandria database", "space_group": "R-3", "cell": {"a": 9.96, "c": 19.622}, "sites": [["Tl", "18f", 0.0225, 0.4014, 0.9221], ["Sn", "3a", 0, 0, 0], ["Br", "6c", 0, 0, 0.3316], ["Br", "18f", 0.0066, 0.2521, 0.0859]]}}, "values": {"formation_energy_eV_per_atom": -0.903, "energy_above_hull_meV_per_atom": 35, "cohesive_energy_eV_per_atom": 2.87, "band_gap_eV": 2.83, "gap_is_direct": false, "least_direct_gap_eV": 2.87, "density_g_per_cm3": 6.31, "volume_Å3_per_atom": 34.82, "magnetic_order": "none", "formation_energy_with_spin_orbit_eV_per_atom": -0.832, "band_gap_with_spin_orbit_eV": 2.58, "least_direct_gap_with_spin_orbit_eV": 2.61, "dimensions_of_bonding": 3, "is_polar": false, "nearest_neighbours_Å": {"Sn–Br": 2.96, "Tl–Br": 3.24}, "neighbours": {"Tl": "7 Br at 3.24 to 3.46 Å and 1 Tl at 3.64 Å", "Sn": "6 Br at 2.96 Å [SnBr₆ octahedron]", "Br1": "6 Tl (3 at 3.24 and 3 at 3.44 Å)", "Br2": "1 Sn at 2.96 Å and 5 Tl at 3.28 to 3.46 Å"}, "lowest_mixture_of_other_formulas": [{"formula": "Tl3SnBr5", "space_group": "P2_12_12_1", "share_of_atoms": 0.6, "formation_energy_eV_per_atom": -0.927, "structure_is_by_analogy": true}, {"formula": "TlBr", "space_group": "Pm-3m", "share_of_atoms": 0.4, "formation_energy_eV_per_atom": -0.954, "structure_is_from": "the Materials Project"}], "energy_above_that_mixture_meV_per_atom": 35}, "notes_on_the_results": {"notes": ["Through its 7 Br, Tl shares faces with 3 Tl and 1 Sn, edges with 7 Tl, and corners with 6 Tl and 2 Sn. Through its 6 Br, Sn shares faces with 6 Tl, and corners with 12 Tl.", "The relaxed crystal is itself among the listed phases, one from Alexandria.", "No moments survive from a start with parallel spins.", "The band gap is indirect, from a point near k = (0.36, 0.14, 0.16) to a point near k = (0.6, −0.34, 0.79). At their nearest, the two edges' k-points lie 0.16 Å⁻¹ apart. The least direct gap lies at a point near k = (0.42, 0.28, 0.19). Here k is in the reciprocal axes of the conventional cell."], "on_the_method": {"known_error": "On compounds with a large volume per atom in our tests, it missed measured formation enthalpies by 0.06 eV per atom and volumes by 1.7% on average. Its competing phases and elements may have used any of our builds. Put on one zero, their energies agreed within 0.13 meV per atom in nine of ten, but about one magnetic run in fifty ended in another state."}}, "run_times": {"relaxation_and_ground_state": ["The learned potential PET-MAD, first guess at the structure, which DFT may not use (15 atoms): 11 s on 4 vCPUs (AMD EPYC).", "Our DFT code, r²SCAN+rVV10 single point, 2 runs (15 atoms): 14 s (16 k-points) and 40 s (3×3×3 k-mesh, spin-polarised) on 4 vCPUs (Intel Xeon).", "Our DFT code, r²SCAN+rVV10 relaxation, 2 runs (15 atoms): 8 s (80 k-points, 2 steps) and 10 s (3×3×3 k-mesh, 6 steps) on 16 vCPUs (Intel Xeon).", "Our DFT code, r²SCAN+rVV10 single point with band energies, 3 runs (15 atoms, 3×3×3 k-mesh): from 9 s to 13 s (both of those: bands at 45 k-points) on 16 vCPUs (Intel Xeon), summing to 34 s.", "Our DFT code, r²SCAN+rVV10+SOC single point with band energies, 2 runs (15 atoms, 16 k-points): 14 s (bands at 12 k-points) and 28 s (with a search for the band edges over many further k-points) on 16 vCPUs (Intel Xeon).", "Together these used 29 vCPU-minutes."]}}